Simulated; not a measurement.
{"formula": "C28H34", "space_group": "P-1", "property": "refractive index and optical absorption", "method": {"name": "r²SCAN+rVV10 by independent particles, moved to HSE06's gap, without excitons, local fields, phonons or spin–orbit coupling", "program": "dft", "known_error": "In our tests on three crystals of molecules or rare-gas atoms the refractive index was 6 to 9% too high, partly because their relaxed cells are denser than the measured ones."}, "notes": ["Local fields, which are strong in a molecule or a molecular ion, would lower the index most along its bonds, and can halve the birefringence.", "The onsets rest on HSE06's gap, which is too narrow in such crystals, and leave out excitons, which lower a real edge and so take back much of that error, or reverse it. In our two tests, that gap lay 0.3 and 0.4 eV above the measured edge of absorption.", "Coordinates of k are in the reciprocal axes of the conventional cell.", "The remaining notes are on the crystal's structure and ground state.", "In a crystal of molecules, the gap in r²SCAN+rVV10 was typically 35 to 45% narrower than by G₀W₀ in our tests."], "values": {"refractive_index_at_long_wavelengths": 1.77, "electronic_permittivity": 3.13, "refractive_index_at_589_nm": 1.83, "refractive_index_at_589_nm_by_polarisation": {"at 35° from c": 1.58, "at 25° from b": 1.82, "at 54° from a": 2.06}, "birefringence_at_long_wavelengths": 0.386, "birefringence_at_589_nm": 0.477, "abbe_number": 16, "onset_of_direct_absorption_at_1_per_μm_eV": 3.92, "onset_above_band_gap_eV": 0.06, "onset_of_direct_absorption_at_10_per_μm_eV": 3.92, "direct_absorption_at_589_nm_per_μm": 0, "efficiency_of_an_ideal_solar_cell_0.5_μm_thick_by_direct_absorption_percent": 0.1}, "structure": {"cell": {"a": 6.446, "b": 6.837, "c": 12.299, "alpha": 93.72, "beta": 93.23, "gamma": 104.75}, "sites": [["C", "2i", 0.0185, 0.3087, 0.4652], ["C", "2i", 0.0911, 0.1642, 0.7964], ["C", "2i", 0.1014, 0.5657, 0.2019], ["C", "2i", 0.1205, 0.7855, 0.1775], ["C", "2i", 0.1518, 0.8084, 0.0549], ["C", "2i", 0.1745, 0.6404, 0.5607], ["C", "2i", 0.1893, 0.4463, 0.5245], ["C", "2i", 0.3051, 0.9326, 0.2472], ["C", "2i", 0.3536, 0.7851, 0.6257], ["C", "2i", 0.3472, 0.7486, 0.0136], ["C", "2i", 0.3482, 0.1411, 0.2358], ["C", "2i", 0.3975, 0.9928, 0.6135], ["C", "2i", 0.4353, 0.8694, 0.3246], ["C", "2i", 0.4855, 0.7205, 0.7023], ["H", "2i", 0.0325, 0.5348, 0.8492], ["H", "2i", 0.0049, 0.7163, 0.0088], ["H", "2i", 0.0378, 0.1625, 0.4344], ["H", "2i", 0.0929, 0.0102, 0.8147], ["H", "2i", 0.0701, 0.5427, 0.287], ["H", "2i", 0.117, 0.1779, 0.71], ["H", "2i", 0.162, 0.9658, 0.0383], ["H", "2i", 0.2267, 0.2701, 0.8441], ["H", "2i", 0.2474, 0.5195, 0.1856], ["H", "2i", 0.2508, 0.1967, 0.1765], ["H", "2i", 0.3021, 0.0467, 0.5526], ["H", "2i", 0.3389, 0.4044, 0.5408], ["H", "2i", 0.3335, 0.5865, 0.0171], ["H", "2i", 0.3671, 0.7829, 0.9287], ["H", "2i", 0.4051, 0.7101, 0.3385], ["H", "2i", 0.453, 0.5604, 0.7156], ["H", "2i", 0.4944, 0.8319, 0.0619]], "relaxed_in": "r²SCAN+rVV10", "starting_structure": "a measured one from the Crystallography Open Database"}, "ground_state": {"method": "r²SCAN+rVV10", "program": "dft", "energy_above_hull_meV_per_atom": 93, "magnetic_order": "none"}, "notes_on_the_results": {"notes": ["Every transition is moved up by 0.64 eV, which makes the least direct gap 3.92 eV, as in HSE06. The band gap in HSE06 is 3.86 eV, and without phonons nothing is absorbed between the two.", "The transition across r²SCAN+rVV10's least direct gap, at the zone-boundary point k = (0.5, 0, −0.5), is allowed: its Kane energy 2|p|²/m is 2.47 eV, as a mean over polarisations.", "Some polarisation reaches 1 per μm at 3.92 eV, and at 4.61 eV all of them do, a spread of 0.69 eV. The first polarisation lies at 57° from a and the last at 52° from b, 12° apart. In between, the strongest absorption falls back to 0.00 per μm, at 4.32 eV.", "Up to 11 eV, the mean ε₂, smoothed by 0.1 eV, has peaks of 6.1 at 4.1 eV, 1.5 at 5.1 eV, 4.2 at 5.9 eV and 0.90 at 7.4 eV.", "The remaining notes are on the crystal's structure and ground state.", "Its volume ends 6% smaller than in the measured structure from which it began. The calculation leaves out thermal and zero-point expansion."]}, "run_times": {"this_property": ["HSE06 single point with band energies (62 atoms, 12 k-points, bands at 6 k-points): 21 s on 16 vCPUs (AMD EPYC).", "r²SCAN+rVV10 single point with independent-particle optics (62 atoms, 32 k-points, 209 bands, k·p interpolation between the k-points): 37 s on 16 vCPUs (AMD EPYC).", "r²SCAN+rVV10 single point with independent-particle optics (62 atoms, 32 k-points, 1 k-point for the optics, 83 empty bands): 26 s on 16 vCPUs (AMD EPYC).", "Together these used 22 vCPU-minutes."]}}